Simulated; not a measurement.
{"material": "amorphous As₁₂S₄₈Se₄₀", "family": "infrared chalcogenide glasses", "design": {"base": "S", "second": "As", "second_percent": 12, "third": "Se", "third_percent": 40, "fourth": null, "fourth_percent": 0}, "nominal_atomic_percent": {"As": 12.0, "S": 48.0, "Se": 40.0}, "method": "One cell of this glass, which learned potentials quenched from the melt and DFT then relaxed. One cell's values scatter about the glass's. The melts were cooled under a load, which was chosen to bring six trial glasses near their measured densities. So fast a quench leaves more disorder than a real glass has, and the composition may really crystallise or unmix. VASP then calculated the cells in r²SCAN+rVV10 at one k-point, without spin. A cell counts as relaxed if no force is over 0.15 eV/Å. A learned potential proposes how the ions follow a strain or a field, and directions in which it slides are pinned. That can leave one cell's modulus a fifth too high. The moduli are Voigt's averages, an upper bound. Neighbours are counted within 0.4 Å of the sum of their covalent radii but not across four-membered rings, and their means are over the atoms. The mean bond length averages each kind of bond's median. The formation energy is from the elements' crystals and molecules, whose runs had their own cutoff and k-meshes, with no correction. The electrons' responses are plain r²SCAN's. The spectrum is of independent electrons on a finer mesh, with the empty bands raised by HSE06's shift. Tauc's line is fitted where α is 100,000 to 400,000 per cm. The index is at 1550 nm, from that spectrum alone. The index leaves out the defects' absorption, below the Tauc gap or under 0.25 eV in r²SCAN. A nearly gapless cell's index can be a fifth from the others'.", "check_against_measurements": {"summary": "Against measurements on chalcogenide films and glasses, this method's mean error, and its root-mean-square error in a change, were: density 3% low and 4% (32 cases, and 1 with no value); Young's modulus 14% low and 20% (32 cases); index 7% high and 11% (18 cases); dielectric constant κ 4% high and 24% (8 cases, and 2 with no value); Tauc gap 22% low and 29% (27 cases). Over amorphous materials of all sorts, they were 1% high and 2% for 50 bond lengths, and 1% high and 13% for 53 coordination numbers. Between like materials the Tauc gap did no better than predicting no change. There were too few cases to judge dielectric constant κ. No formation energy or thermal conductivity was compared.", "properties": {"density": {"bar": "met", "least_change_taken_as_resolved": "10%"}, "Young's modulus": {"bar": "missed, with an error in a change of 20%, against a bar of 13% and 44% for predicting no change", "least_change_taken_as_resolved": "22%"}, "refractive index": {"bar": "missed, with an error in a change of 11%, against a bar of 3.5% and 22% for predicting no change", "least_change_taken_as_resolved": "13%"}, "mean bond length": {"bar": "missed, with an error in a change of 2.7% among films, against a bar of 2% and 22% for predicting no change", "least_change_taken_as_resolved": "4%"}, "mean coordination number": {"bar": "missed, with an error in a change of 13% (15% among films), against a bar of 10% and 69% for predicting no change", "least_change_taken_as_resolved": "17%"}}, "failed": {"Tauc gap, between like materials": "an error in a change of 29%, against a bar of 9% and 24% for predicting no change"}}, "atoms_in_the_cell": {"As": 12, "S": 48, "Se": 40}, "density_g_per_cm3": 3.254, "youngs_modulus_gpa": 12.704, "mean_coordination": 2.12, "mean_bond_length_angstrom": 2.25, "formation_energy_ev_per_atom": 0.062, "static_dielectric_constant": 7.437, "refractive_index": 2.439, "tauc_gap_ev": 1.629, "bulk_modulus_gpa": 10.357, "shear_modulus_gpa": 4.903, "electronic_dielectric_constant": 5.891, "hse06_gap_between_levels_at_gamma_ev": 1.437, "failures": [], "structure_from_the_learned_potential": {"cubic_cell_side_angstrom": 14.033, "positions_angstrom": {"As": [[6.899, 6.902, 11.306], [4.322, 13.574, 6.788], [13.13, 7.051, 2.029], [2.306, 10.71, 0.271], [12.642, 3.811, 7.74], [7.424, 10.52, 3.519], [9.297, 9.494, 11.359], [3.071, 13.955, 1.137], [12.725, 12.787, 1.46], [3.623, 5.729, 12.454], [12.143, 8.386, 13.191], [9.126, 11.493, 1.057]], "S": [[0.175, 5.985, 0.29], [5.715, 8.473, 12.405], [9.989, 11.506, 10.117], [12.913, 11.63, 4.684], [12.624, 8.655, 5.996], [4.479, 11.062, 13.853], [10.754, 10.183, 12.978], [7.65, 11.701, 13.335], [8.979, 8.072, 5.073], [4.372, 13.279, 11.286], [0.609, 12.387, 10.482], [6.712, 3.868, 3.279], [0.161, 0.099, 2.45], [4.548, 9.917, 7.629], [0.356, 4.508, 4.026], [8.094, 9.544, 1.579], [9.331, 10.057, 4.806], [5.503, 13.04, 4.894], [10.638, 7.93, 10.366], [4.969, 12.689, 0.972], [7.721, 9.036, 8.258], [12.27, 1.022, 13.125], [4.516, 5.473, 5.833], [10.283, 3.869, 3.717], [3.964, 10.924, 9.259], [11.809, 13.784, 11.597], [0.048, 9.158, 12.195], [6.521, 5.914, 3.326], [7.051, 4.475, 8.636], [8.937, 0.295, 8.093], [4.536, 2.989, 0.843], [7.249, 3.128, 7.127], [1.676, 12.819, 13.813], [8.06, 12.552, 2.846], [5.368, 0.642, 3.594], [2.097, 4.095, 7.895], [11.496, 12.016, 3.27], [0.006, 8.231, 10.388], [10.138, 11.308, 8.112], [13.226, 4.198, 0.326], [13.045, 12.117, 11.695], [13.677, 9.727, 4.554], [13.009, 9.121, 1.12], [5.702, 5.046, 11.973], [13.967, 5.902, 5.373], [6.342, 6.265, 5.346], [3.379, 4.451, 1.672], [3.91, 2.709, 10.601]], "Se": [[8.581, 2.763, 13.109], [0.426, 2.488, 10.498], [12.294, 8.951, 9.261], [3.727, 7.991, 11.597], [8.491, 12.378, 7.074], [8.952, 4.712, 9.786], [5.673, 8.123, 8.347], [3.752, 1.806, 6.169], [10.859, 6.288, 1.523], [1.491, 5.856, 8.951], [4.171, 3.711, 8.695], [0.781, 13.656, 7.191], [12.769, 1.152, 3.906], [11.029, 0.393, 0.822], [12.742, 1.79, 9.052], [10.325, 2.224, 5.238], [2.675, 7.527, 3.626], [2.372, 12.427, 5.949], [3.169, 0.649, 10.077], [3.216, 1.762, 13.576], [10.294, 3.514, 7.199], [0.254, 2.416, 5.062], [3.913, 9.484, 3.196], [11.82, 6.792, 5.162], [8.655, 3.364, 2.349], [9.5, 2.729, 10.962], [8.097, 13.447, 12.099], [6.965, 1.201, 8.285], [13.702, 12.059, 8.448], [3.092, 7.172, 5.899], [6.804, 1.265, 12.859], [0.026, 4.846, 10.77], [4.013, 6.359, 0.717], [3.301, 1.314, 3.916], [11.983, 5.12, 9.696], [9.121, 7.696, 7.29], [2.285, 11.068, 2.672], [11.224, 4.885, 13.68], [5.756, 12.166, 10.02], [8.709, 7.058, 12.804]]}}, "structure_relaxed_by_dft": {"cubic_cell_side_angstrom": 14.188, "positions_angstrom": {"As": [[6.941, 7.0, 11.411], [4.235, 13.728, 6.777], [13.219, 7.16, 1.936], [2.265, 10.937, 0.203], [12.692, 3.793, 7.871], [7.604, 10.67, 3.582], [9.421, 9.611, 11.389], [3.184, 0.052, 1.117], [12.943, 12.98, 1.531], [3.621, 5.873, 12.589], [12.23, 8.488, 13.233], [9.255, 11.662, 1.049]], "S": [[0.114, 6.116, 0.169], [5.745, 8.605, 12.45], [10.36, 11.556, 10.276], [13.037, 11.704, 4.722], [12.76, 8.703, 5.967], [4.454, 11.276, 13.968], [10.825, 10.274, 13.092], [7.747, 11.776, 13.503], [9.12, 8.32, 5.157], [4.378, 13.466, 11.383], [0.801, 12.486, 10.798], [6.904, 3.826, 3.457], [0.283, 0.025, 2.609], [4.624, 10.087, 7.696], [0.284, 4.54, 3.933], [8.327, 9.684, 1.647], [9.502, 10.296, 4.902], [5.291, 13.051, 4.824], [10.71, 7.917, 10.544], [4.97, 12.812, 1.015], [7.825, 9.232, 8.378], [12.554, 1.094, 13.323], [4.492, 5.663, 5.939], [10.54, 3.776, 3.878], [3.961, 11.059, 9.312], [12.103, 13.996, 11.798], [14.1, 9.274, 12.12], [6.535, 5.86, 3.407], [7.189, 4.509, 8.744], [8.728, 0.26, 8.78], [4.624, 3.056, 0.813], [7.352, 3.119, 7.283], [1.702, 13.104, 14.047], [8.146, 12.709, 2.836], [5.535, 0.578, 3.701], [2.202, 4.049, 8.01], [11.647, 12.245, 3.316], [14.052, 8.225, 10.386], [10.396, 11.669, 8.252], [13.368, 4.315, 0.121], [13.31, 12.316, 11.934], [13.755, 9.803, 4.488], [13.122, 9.225, 1.008], [5.673, 5.158, 12.112], [14.042, 5.898, 5.322], [6.345, 6.363, 5.383], [3.403, 4.489, 1.606], [3.98, 2.785, 10.779]], "Se": [[8.606, 2.682, 13.24], [0.487, 2.457, 10.497], [12.274, 8.805, 9.203], [3.749, 8.126, 11.668], [8.558, 12.604, 7.452], [9.059, 4.755, 9.975], [5.784, 8.327, 8.469], [3.932, 1.864, 6.226], [10.998, 6.26, 1.506], [1.366, 5.798, 8.904], [4.261, 3.866, 8.891], [0.593, 13.609, 7.365], [13.145, 0.972, 4.171], [11.312, 0.485, 0.866], [12.8, 1.818, 9.268], [10.565, 2.167, 5.418], [2.532, 7.551, 3.639], [2.192, 12.819, 5.849], [3.225, 0.757, 10.192], [3.345, 1.846, 13.646], [10.341, 3.401, 7.406], [0.441, 2.524, 5.016], [3.789, 9.434, 3.013], [11.893, 6.865, 5.165], [8.847, 3.367, 2.527], [9.61, 2.76, 11.142], [8.186, 13.455, 12.155], [6.832, 1.227, 8.435], [0.125, 11.8, 8.775], [3.082, 7.361, 5.917], [6.886, 1.132, 12.873], [0.039, 4.877, 10.808], [3.991, 6.445, 0.726], [3.565, 1.521, 3.921], [12.08, 5.087, 9.872], [9.224, 7.915, 7.379], [2.226, 11.128, 2.633], [11.324, 4.992, 13.718], [5.717, 12.319, 10.102], [8.727, 7.16, 12.921]]}}, "run_times": ["melt and quench on a learned NEP in LAMMPS, and an anneal on PET-MAD-S 1.6, 6 runs (100 atoms): 1,093 to 1,152 s each on 4 vCPUs (AMD EPYC).", "r²SCAN+rVV10 relaxation in VASP, 6 runs (100 atoms): 1,125 to 2,802 s each on 16 vCPUs (AMD EPYC).", "r²SCAN response to a field in VASP, 3 runs (100 atoms): 1,709 to 2,808 s each on 16 vCPUs (AMD EPYC, Intel Xeon).", "r²SCAN+rVV10 force constants in VASP, 3 runs (100 atoms): 489 to 951 s each on 16 vCPUs (AMD EPYC).", "r²SCAN+rVV10 elastic constants in VASP, 5 runs (100 atoms): 700 to 2,187 s each on 16 vCPUs (AMD EPYC).", "HSE06 levels in VASP, 4 runs (100 atoms): 150 to 270 s each on 16 vCPUs (AMD EPYC).", "r²SCAN optical spectrum in VASP, 4 runs (100 atoms): 435 to 982 s each on 16 vCPUs (AMD EPYC).", "r²SCAN response to a field in VASP, with no result: 154 s on 16 vCPUs (AMD EPYC).", "r²SCAN+rVV10 elastic constants in VASP, with no result: 442 s on 16 vCPUs (AMD EPYC)."]}